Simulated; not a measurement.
{"formula": "FeAuO3", "space_group": "C2/m", "property": "orbital make-up of the electronic states", "method": {"name": "r²SCAN+U (U = 2.5 eV on Fe), with Löwdin's projections of the states", "program": "our DFT code", "known_error": "In our tests on eleven compounds of Cr to Ni, VASP's U, which acts on other orbitals than our DFT code's, gave the d states 1 to 9 points more of the valence edge, in one made the lowest empty state another band's, and moved the d states' centre up by up to 0.4 eV and the anion's p down by up to 0.6 in the five where those were compared, while another choice of orbitals often changes a share by 10 to 60% of itself."}, "notes": ["Our DFT code projects the states on free atoms' orbitals, made orthogonal by Löwdin's method, and our own script averages over energy, so counts and shares are approximate.", "A shell's centre is the mean energy of the middle 80% of its filled states, over all its element's atoms, and its marks are the means around their 10% and 90% points. Its count includes its share of the bonds, so a formally empty shell has one too.", "What a shell has below the lowest energy that is counted, as in the 2s bands of N, O and F, is left out, so its count can be short.", "Energies are from the valence-band top, and states are counted down to −12 eV. A shell may have gaps between its marks, so its centre is a mean and needn't be a level. Weight in a distant band can pull a mark far out, and the centre too.", "The U lowers the filled states of the shell that it acts on and raises the empty ones, so these figures depend on its size.", "The shares of the highest filled and the lowest empty state are means over any states that are degenerate with them. Those within 0.3 eV can differ, since a flatter band nearby can outweigh that state.", "The rest of the states lies in shells that aren't named, such as most elements' outer s, or in no orbital, as between the atoms. Most metals' empty p shells aren't projected on, so their neighbours' counts and shares take in part of that weight.", "These states are calculated without spin–orbit coupling, which would split Au 5d.", "The remaining notes are on the crystal's structure and ground state.", "In our tests on oxides, the gap in r²SCAN with a U missed measured ones by 0.5 eV on average, and was about as often too wide as too narrow.", "r²SCAN+U can choose the wrong magnetic order, or give one to a crystal that really has none."], "values": {"filled_shells": {"Fe 3d": {"electrons_per_atom": 5.7, "centre_eV": -6.02, "lower_mark_eV": -7.7, "upper_mark_eV": -2.1}, "Au 5d": {"electrons_per_atom": 8.8, "centre_eV": -4.43, "lower_mark_eV": -7.2, "upper_mark_eV": -1.4}, "O 2p": {"electrons_per_atom": 5.0, "centre_eV": -3.52, "lower_mark_eV": -7.2, "upper_mark_eV": -0.9}}, "shares_within_0.3_eV_of_the_valence_band_top_percent": {"O 2p": 69, "Au 5d": 15, "Fe 3d": 11, "the rest": 4}, "shares_within_0.3_eV_of_the_conduction_band_bottom_percent": {"Au 5d": 37, "O 2p": 29, "Fe 3d": 22, "the rest": 12}, "shares_of_the_highest_filled_state_percent": {"O 2p": 67, "Au 5d": 16, "Fe 3d": 13, "the rest": 5}, "shares_of_the_lowest_empty_state_percent": {"Au 5d": 46, "O 2p": 30, "Fe 3d": 7, "the rest": 16}}, "structure": {"cell": {"a": 10.151, "b": 8.371, "c": 3.003, "beta": 102.91}, "sites": [["Fe", "4i", 0.1778, 0, 0.7024], ["Au", "4g", 0, 0.3161, 0], ["O", "4i", 0.3704, 0, 0.8239], ["O", "8j", 0.1381, 0.1477, 0.1699]], "relaxed_in": "r²SCAN+U (U = 2.5 eV on Fe)", "starting_structure": "a calculated one from the Alexandria database"}, "ground_state": {"method": "r²SCAN+U", "program": "our DFT code", "energy_above_hull_meV_per_atom": 118, "magnetic_order": "antiferromagnetic"}, "run_times": {"this_property": ["Our DFT code, r²SCAN+U single point with density of states (20 atoms, 5×5×5 k-mesh, 810-point k-mesh for the density of states, spin-polarised): 1.9 min on 16 vCPUs (AMD EPYC)."]}}